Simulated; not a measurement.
{"formula": "SmPd2Al3", "space_group": "P6/mmm", "property": "relaxed structure and ground state", "method": {"name": "BLYP", "program": "our DFT code", "in_general": "The crystal is relaxed with density functional theory in our DFT code, a plane-wave PAW code, using BLYP, a GGA functional, with spin. DFT starts from a learned potential's guess (PET-MAD or PET-OMat) where that lies near the starting structure, and from the starting structure too where the guess goes far. A few collinear magnetic orders are tried wherever a moment survives, and the relaxation keeps the starting symmetry unless such an order lowers it. All this is at 0 K, for perfectly ordered crystals, without zero-point energy, spin–orbit coupling, a Hubbard U or long-range dispersion forces.", "caveats": ["Holding 4f in the core can leave false steps in formation energy against La and Lu, which keep it in the valence. We haven't measured them in BLYP. A frozen 4f shell overstates the lanthanides' contraction. In our r²SCAN tests against measured cells, insulators' volumes were typically 2% too large with Pr or Nd and 1 to 2% too small with Dy to Tm, against 0.5% too large with Y, La or Lu.", "Our PAW files hold the 4f electrons of Sm in the core, as those of a trivalent ion, so its 4f moments and levels are left out unless a method treats that shell by name."]}, "notes": ["Sm is calculated as trivalent, with its 4f electrons held in the core, so their moment and levels are left out. Its PAW file is pslibrary's, regenerated by Quantum ESPRESSO 7.5's atomic code with an added f projector that was set by agreement with VASP.", "Holding 4f in the core can leave false steps in formation energy against La and Lu, which keep it in the valence. We haven't measured them in BLYP. A frozen 4f shell overstates the lanthanides' contraction. In our r²SCAN tests against measured cells, insulators' volumes were typically 2% too large with Pr or Nd and 1 to 2% too small with Dy to Tm, against 0.5% too large with Y, La or Lu."], "structure": {"cell": {"a": 5.532, "c": 4.263}, "sites": [["Sm", "1a", 0, 0, 0], ["Pd", "2c", "1/3", "2/3", 0], ["Al", "3g", 0.5, 0, 0.5]], "relaxed_in": "BLYP", "starting_structure": "a measured one from the Crystallography Open Database", "before_relaxation": {"space_group": "P6/mmm", "cell": {"a": 5.413, "c": 4.2}, "sites": [["Sm", "1a", 0, 0, 0], ["Pd", "2c", "1/3", "2/3", 0], ["Al", "3g", 0.5, 0, 0.5]]}}, "values": {"volume_Å3_per_atom": 18.83, "density_g_per_cm3": 6.53, "formation_energy_eV_per_atom": -0.865, "band_gap_eV": 0.0, "magnetic_order_without_4f_moments": "none"}, "measured": ["Measured at an unlisted temperature: a = 5.413 Å and c = 4.200 Å (Physik (Berlin) 186, 661, 1993; COD 1522065). The relaxed volume is 6.0% larger."], "notes_on_the_results": {"notes": ["Relaxed SmPd₂Al₃: space group P6/mmm, 6 atoms in the primitive cell, 18.83 Å³ per atom, 6.53 g/cm³", "Neighbours: Sm has 6 Pd at 3.19 Å and 12 Al at 3.49 Å. Pd has 6 Al at 2.66 Å, 3 Pd at 3.19 Å and 3 Sm at 3.19 Å. Al has 4 Pd at 2.66 Å, 4 Al at 2.77 Å and 4 Sm at 3.49 Å [icosahedron].", "Formation energy: −0.865 eV per atom, from rhombohedral Sm (space group R-3m), fcc Pd (space group Fm-3m, ferromagnetic in BLYP, unlike the real metal) and fcc Al (space group Fm-3m).", "Magnetism: no moments. No lower state came from starting with parallel spins. Sm's 4f moment is left out, since its 4f electrons are held in the core.", "Band gap (BLYP): none, so it is a metal. The density of states at the Fermi level, averaged over about 0.1 eV, is 0.46 per eV per atom."]}, "run_times": {"this_calculation": ["The learned potential PET-OMat, first guess at the structure, which DFT may not use (6 atoms): 8 s on 4 vCPUs (AMD EPYC).", "Our DFT code, BLYP single point, 5 runs (6 atoms): from 3 s (392 k-points, light settings) to 8 s (392 k-points, spin-polarised, light settings) on 4 vCPUs (AMD EPYC), summing to 26 s.", "Our DFT code, BLYP relaxation, 2 runs (6 atoms): 14 s (972 k-points, 3 steps) and 17 s (441 k-points, 6 steps) on 4 vCPUs (AMD EPYC).", "Our DFT code, BLYP single point with band energies (6 atoms, 441 k-points, bands at 171 k-points): 8 s on 4 vCPUs (AMD EPYC).", "Together these used 4.9 vCPU-minutes."]}}